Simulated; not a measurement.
{"formula": "Au2InAlTe4", "space_group": "I-4", "property": "surface energy and band edges", "of": {"face": "(1 0 1)", "terminations": ["Te, with In at 0.67 Å beneath it as cut", "Au, with Te at 0.81 Å beneath it as cut"]}, "method": {"name": "r²SCAN+rVV10 on a slab", "program": "dft"}, "notes": ["The cut breaks 6.8 Au–Te (2.72 to 2.73 Å) and 2.3 In–Te (2.81 Å) bonds per nm², for the two new faces together.", "The slab's two sides differ, so its energy and stress are their means, and any pair of numbers is in the order of the terminations.", "The slab is bare and stoichiometric. A learned potential (PET-OMat) chose its cut and starting positions, from which r²SCAN+rVV10 relaxed it, with its middle held.", "The values leave out spin–orbit coupling.", "The remaining notes are on the crystal's structure and ground state.", "The ground state's two gaps alone don't show whether spin–orbit coupling has inverted the bands.", "Without spin–orbit coupling, a narrow gap in r²SCAN+rVV10 of a compound of Sb, Te, Hg or Tl can be too wide as well as too narrow.", "With spin–orbit coupling a gap in r²SCAN+rVV10 is usually too narrow, unless the bands are inverted, so it needn't be nearer the real one than the gap without."], "caution": "Some of these results are doubtful; see the notes after them.", "structure": {"cell": {"a": 6.312, "c": 12.503}, "sites": [["Au", "2a", 0, 0, 0], ["Au", "2c", 0, 0.5, 0.25], ["In", "2b", 0, 0, 0.5], ["Al", "2d", 0, 0.5, 0.75], ["Te", "8g", 0.2375, 0.2502, 0.8694]], "relaxed_in": "r²SCAN+rVV10", "starting_structure": "a calculated one from the Open Quantum Materials Database", "slab": {"atoms": 32, "thickness_A": 22.5, "surface_cell": {"a": 6.31, "b": 7.68, "gamma": 114.3}}}, "values": {"mean_surface_energy_J_per_m2": null, "ionisation_energy_eV": null, "electron_affinity_eV": null}, "ground_state": {"method": "r²SCAN+rVV10", "program": "dft", "energy_above_hull_meV_per_atom": 46, "magnetic_order": "none"}, "notes_on_the_results": {"notes": ["More than 3.5 Å below the face, neighbouring atoms move 0.5 Å against each other as the slab relaxes, so it may no longer be a piece of this crystal. So its figures are unreliable, and none is given as a value."], "on_the_method": {"known_error": "None applies, since it gives no value."}}, "run_times": {"this_property": ["The learned potential PET-OMat, first guess at the structure, which DFT may not use (8 atoms): 7 s on 4 vCPUs (Intel Xeon).", "The learned potential PET-OMat, screening and relaxations of candidate slabs, 4 runs (at most 128 atoms): from 27 s (1 face) to 5.1 min (14 faces) on 16 vCPUs, summing to 8.2 min.", "r²SCAN+rVV10 single point, 22 runs: from 11 s (8 atoms, 160 k-points) to 7.0 min (64 atoms, 10 k-points, cell with vacuum) on 16 vCPUs, summing to 39 min.", "r²SCAN+rVV10 single point, 3 runs (8 atoms): from 25 s (128 k-points) to 40 s (160 k-points) on 4 vCPUs (Intel Xeon), summing to 98 s.", "r²SCAN+rVV10 relaxation in a fixed cell, 7 runs (cell with vacuum): from 38 s (24 atoms, 12 k-points, 6 steps) to 6.3 min (64 atoms, 8 k-points, 9 steps) on 16 vCPUs, summing to 14 min.", "r²SCAN+rVV10 single point with band energies, 3 runs (cell with vacuum): from 71 s (32 atoms, 20 k-points, bands at 20 k-points) to 4.3 min (40 atoms, 16 k-points, bands at 20 k-points) on 16 vCPUs, summing to 9.4 min.", "r²SCAN+rVV10 single point with band energies (8 atoms, 75 k-points, bands at 1 k-point): 15 s on 4 vCPUs (Intel Xeon).", "HSE06 single point, 2 runs: 18 s (8 atoms, 75 k-points) and 1.9 min (40 atoms, 3 k-points, cell with vacuum) on 16 vCPUs.", "HSE06 single point with band energies (8 atoms, 75 k-points, bands at 3 k-points): 53 s on 16 vCPUs (AMD EPYC).", "Together these used 20 vCPU-hours.", "These runs were for 7 cuts of its faces together."]}}